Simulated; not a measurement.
{"formula": "YB2", "space_group": "P6/mmm", "property": "relaxed structure and ground state", "method": {"name": "r²SCANh", "program": "dft", "in_general": "The crystal is relaxed with density functional theory in a plane-wave PAW code, using r²SCANh, a hybrid of r²SCAN with a tenth of exact exchange, with spin. DFT starts from a learned potential's guess (PET-MAD or PET-OMat) where that lies near the starting structure, and from the starting structure too where the guess goes far. A few collinear magnetic orders are tried wherever a moment survives, and the relaxation keeps the starting symmetry unless such an order lowers it. All this is at 0 K, for perfectly ordered crystals, without zero-point energy, spin–orbit coupling, a Hubbard U or long-range dispersion forces. Here r²SCAN relaxes each crystal first and searches its magnetic orders. r²SCANh then relaxes it again on a coarser k-mesh, and its energy is corrected to the usual mesh by the change that r²SCAN shows between the two. That leaves an error of about 2 meV per atom in an insulator, and up to 20 in a metal. Where both functionals give a crystal no moments and a gap of over 0.15 eV, and r²SCAN shows that the coarser mesh displaces its structure, that is corrected in the same way."}, "notes": ["r²SCANh began from r²SCAN's result, and ran on a coarser k-mesh. Its energy is corrected to the usual mesh by the change that r²SCAN shows between the two, which in a metal leaves it uncertain by 5 to 20 meV per atom."], "values": {"volume_Å3_per_atom": 12.11, "density_g_per_cm3": 5.05, "formation_energy_eV_per_atom": -0.627, "band_gap_eV": 0.0, "magnetic_order": "none"}, "structure": {"cell": {"a": 3.296, "c": 3.861}, "sites": [["Y", "1a", 0, 0, 0], ["B", "2d", "1/3", "2/3", 0.5]], "relaxed_in": "r²SCANh", "starting_structure": "a measured one from the Crystallography Open Database", "before_relaxation": {"space_group": "P6/mmm", "cell": {"a": 3.304, "c": 3.846}, "sites": [["Y", "1a", 0, 0, 0], ["B", "2d", "1/3", "2/3", 0.5]]}}, "measured": ["Measured at an unlisted temperature: a = 3.304 Å and c = 3.846 Å (High Temperatures-High Pressures 22, 453, 1990; COD 1510853). The relaxed volume is 0.1% smaller."], "notes_on_the_results": {"notes": ["Relaxed YB₂: space group P6/mmm, 3 atoms in the primitive cell, 12.11 Å³ per atom, 5.05 g/cm³", "Neighbours: Y has 12 B at 2.71 Å and 6 Y at 3.30 Å. B has 3 B at 1.90 Å and 6 Y at 2.71 Å.", "Formation energy: −0.627 eV per atom, from hcp Y (space group P6_3/mmc, ferromagnetic in the lowest state that our search found in r²SCANh, unlike the real metal; the moments lower it by about 75 meV per atom) and α-rhombohedral B (space group R-3m).", "Magnetism: no moments. No lower state with moments came from a search in r²SCAN.", "r²SCAN had relaxed the crystal to 12.15 Å³ per atom.", "Band gap (r²SCANh): none, so it is a metal."]}, "run_times": {"this_calculation": ["r²SCAN single point, 6 runs (3 atoms): from 3 s (294 k-points, spin-polarised) to 5 s (6,800 k-points) on 4 vCPUs (AMD EPYC), summing to 20 s.", "r²SCAN relaxation, 2 runs (3 atoms): 4 s (1,210 k-points, 5 steps) and 7 s (6,800 k-points, 4 steps) on 4 vCPUs (AMD EPYC).", "r²SCANh relaxation (3 atoms, 800 k-points, 5 steps): 78 s on 16 vCPUs (Intel Xeon).", "Together these used 23 vCPU-minutes."]}}